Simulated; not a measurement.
{"formula": "Ba2InZrO6", "space_group": "P4/mmm", "property": "plasma frequency and Fermi velocity", "method": {"name": "r²SCAN", "program": "The DFT code and BoltzTraP2 26.3.1", "known_error": "In our tests on 28 metals, its plasma frequencies missed the measured ones by 13% in the median and were mostly too high, most of all in the magnets Fe and FeSn, at 1.7 and 2.6 times the measured."}, "notes": ["BoltzTraP2 interpolated the bands from 858 irreducible k-points. The sums over the Fermi surface are at 300 K, without spin–orbit coupling. The plasma frequency is Drude's, unscreened. All electrons are taken to have one mean free path λ, which isn't calculated. Correlations that make electrons heavier are left out.", "These are the figures of the magnetic order that is given, and can change much with that order.", "The remaining notes are on the crystal's structure and ground state.", "r²SCAN can give a metal moments that are too large, or that the real one lacks, and can choose the wrong order."], "caution": "The crystal's structure or ground state is in some doubt; see the notes after the results.", "structure": {"cell": {"a": 4.219, "c": 8.438}, "sites": [["Ba", "2g", 0, 0, 0.2433], ["In", "1c", 0.5, 0.5, 0], ["Zr", "1d", 0.5, 0.5, 0.5], ["O", "2e", 0, 0.5, 0.5], ["O", "2f", 0, 0.5, 0], ["O", "2h", 0.5, 0.5, 0.2552]], "relaxed_in": "r²SCAN", "starting_structure": "a calculated one from the Alexandria database"}, "values": {"plasma_frequency_eV": 1.88, "rms_fermi_velocity_1e5_m_per_s": 2.06, "resistivity_times_mean_free_path_1e-16_ohm_m2": 30.4, "lowest_plasma_frequency_eV": 1.83, "highest_plasma_frequency_eV": 1.96, "resistivity_times_mean_free_path_along_best_axis_1e-16_ohm_m2": 28.6, "resistivity_times_mean_free_path_along_worst_axis_1e-16_ohm_m2": 31.4, "spin_polarisation_of_current_percent": -94}, "ground_state": {"method": "r²SCAN", "program": "dft", "energy_above_hull_meV_per_atom": 68, "magnetic_order": "ferromagnetic"}, "notes_on_the_results": {"notes": ["The plasma frequency is 1.83 eV in the ab plane and 1.96 along c, with a root mean square of 1.88.", "The resistivity times λ is 31.4 × 10⁻¹⁶ Ω m² in the ab plane and 28.6 along c, with a harmonic mean of 30.4.", "The mean plasma frequency is 0.31 eV for the majority spin and 1.85 eV for the minority spin, which add in squares. In these sums the two spins have 0.02 and 0.46 states per eV and atom, with root-mean-square velocities of 1.64 and 2.07 × 10⁵ m/s. With one relaxation time, the current's spin polarisation is 94%, in favour of the minority spin.", "The remaining notes are on the crystal's structure and ground state.", "The crystal's carriers and moments are those of holes in its anions' p bands. A functional without exact exchange spreads such holes too far, and so can a hybrid on the same symmetric structure. A real crystal would probably trap them, on single anions or in bonds between two, and not be a magnetic metal."]}, "run_times": {"this_property": ["r²SCAN single point with band energies, 7 runs (10 atoms, 576 k-points, spin-polarised): from 9 s (bands at 60 k-points) to 65 s (bands at 320 k-points) on 16 vCPUs, summing to 3.7 min.", "BoltzTraP2, band interpolation and Boltzmann transport, 4 runs (10 atoms): from 5 s (13 bands, 60 irreducible k-points) to 11 s (14 bands, 140 irreducible k-points) on 4 vCPUs (Intel Xeon), summing to 32 s.", "Together these used 62 vCPU-minutes."]}}